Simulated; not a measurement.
{"formula": "LiF", "space_group": "Fm-3m", "property": "an insulator's onset of absorption, refractive index and limiting solar efficiency", "method": {"name": "an absorption spectrum, starting from the crystal as relaxed in r²SCAN", "program": "dft", "settings": {"gap": "own", "wavelength": 589, "thickness": 500}, "run_in": "r²SCAN", "by_quantity": ["optical gap: r²SCAN with independent particles and r²SCAN's gap, where absorption reaches 1 per μm", "birefringence: r²SCAN with independent particles and r²SCAN's gap, at 589 nm; in size", "birefringence: r²SCAN with independent particles and r²SCAN's gap, at long wavelengths; in size", "electronic permittivity: r²SCAN with independent particles and r²SCAN's gap", "refractive index: r²SCAN with independent particles and r²SCAN's gap, at 589 nm", "refractive index: r²SCAN with independent particles and r²SCAN's gap, at long wavelengths"], "in_general": "Direct transitions are summed as independent particles, usually on r²SCAN's bands, and all are moved by one shift, to the chosen method's least direct gap. Excitons, local fields, phonons and spin–orbit coupling are left out. Abbe numbers are typically a quarter too high, and absorption near the edge is often only half the measured. The DFT code gives the shifted dielectric function and the gap's transitions, from few k-points, since it interpolates by k·p theory. Our own scripts work out the absorption, indices, Kane energy and a film's limiting efficiency under NREL's ASTM G173 spectrum."}, "values": {"photon_energy_at_which_absorption_reaches_1_per_μm_in_eV": 10.33, "height_of_the_onset_of_absorption_above_the_band_gap_in_eV": 0.0, "Kane_energy_of_the_transition_across_the_least_direct_gap_in_eV": 8.98, "spread_of_the_onset_of_absorption_between_polarisations_in_eV": 0, "absorption_coefficient_at_589_nm_in_per_μm": 0, "limiting_solar_efficiency_of_a_film_500_nm_thick_in_%": 0, "refractive_index_at_589_nm": 1.41, "refractive_index_at_589_nm_if_that_lies_below_the_direct_gap": 1.41, "long-wave_refractive_index_by_independent_particles": 1.41, "electronic_permittivity_by_independent_particles": 1.98, "birefringence_at_589_nm": 0, "birefringence_at_589_nm_if_that_lies_below_the_direct_gap": 0, "long-wave_birefringence_by_independent_particles": 0, "Abbe_number": 114.5}, "structure": {"cell": {"a": 3.99}, "sites": [["Li", "4a", 0, 0, 0], ["F", "4b", 0.5, 0.5, 0.5]], "relaxed_in": "r²SCAN", "starting_structure": "a measured one from the Crystallography Open Database"}, "notes_on_the_results": {"notes": ["Optical spectrum by independent particles, in the DFT code with r²SCAN, without excitons, local fields, phonons or spin–orbit coupling. The least direct gap is the same as in r²SCAN, 10.33 eV. That is also its band gap.", "The transition across r²SCAN's least direct gap, at Γ, is allowed: its Kane energy 2|p|²/m is 8.98 eV, as a mean over polarisations. That is summed over the 3 transitions within about 0.03 eV of the lowest.", "Averaged over polarisations, absorption reaches 1 per μm (10⁴ cm⁻¹) at 10.33 eV, which is at the band gap of 10.33 eV, and 10 per μm at 10.55 eV. At 589 nm (2.10 eV) there is none.", "Up to 17 eV, the mean ε₂ has a peak of 2.6 at 12.4 eV.", "With the ions held, the mean permittivity is 1.98 in the static limit, for a long-wave index of 1.41. At 589 nm the refractive index is 1.41. The index rises by 0.0036 from 656 to 486 nm, for an Abbe number of 114.5.", "So wide a gap takes little sunlight: a film 500 nm thick would have a limiting efficiency of 0.0%."]}, "run_times": {"this_calculation": ["r²SCAN single point with independent-particle optics, 2 runs (2 atoms, 10×10×10 k-mesh): 3 s (7 empty bands) and 3 s (1 k-point for the optics, 5 empty bands) on 4 vCPUs (Intel Xeon)."]}}